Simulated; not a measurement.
{"formula": "CdZnSe2", "space_group": "R3m", "property": "point defect", "of": {"defect": "Zn on Cd's site"}, "method": {"name": "HSE06 supercell at one k-point, with the atoms held where r²SCAN+rVV10 left them after a search in PBEsol, and corrected for its size", "program": "VASP 6.6.1, with our DFT code for the band gap and the permittivities, and pydefect 0.10.1 for the correction"}, "notes": ["Charges from +2 to −2 were calculated, in a supercell of 48 atoms whose images lie 11.0 Å apart. There, at one mean-value k-point, away from Γ, VASP relaxed 16 defect structures with PBEsol, and then, with r²SCAN+rVV10, the best at each charge that the defect held. A relaxation stops, often at its first step in the second functional, once it is predicted to gain under 4 meV more in the first or 8 meV in the second, and that gain is counted. One that runs out of steps may have up to 50 meV left. The size correction (after Kumagai and Oba) uses a static permittivity of 9.6 to 10.0 by axis.", "VASP then ran HSE06 on one of the defect's structures and on the perfect cell, with the atoms held. Those are the states that were stable in r²SCAN or might become so, and the hybrid hasn't tested any other charge. The valence-band top is the perfect cell's highest level, moved by r²SCAN's step from its k-point to the true top, and the gap of 1.7 eV is HSE06's by our DFT code.", "An electron that might trap itself beside it wasn't sought. Only the nearest neighbours are listed, so longer bonds may be left out.", "The remaining notes are on the crystal's structure and ground state.", "The gap in r²SCAN+rVV10 is typically 20 to 30% too narrow, by our tests."], "structure": {"cell": {"a": 4.135, "c": 20.51}, "sites": [["Cd", "3a", 0, 0, 0], ["Zn", "3a", 0, 0, 0.4974], ["Se", "3a", 0, 0, 0.1282], ["Se", "3a", 0, 0, 0.6161]], "relaxed_in": "r²SCAN+rVV10", "starting_structure": "a calculated one from the Materials Project"}, "values": {"host_band_gap_eV": 1.73, "stable_charges": [0], "transition_levels": []}, "ground_state": {"method": "r²SCAN+rVV10", "program": "our DFT code", "energy_above_hull_meV_per_atom": 27, "magnetic_order": "none"}, "notes_on_the_results": {"notes": ["The defect is neutral at every Fermi level, with no level found in the gap. No positive state was found to be stable in the gap. No negative state was found to be stable in the gap.", "Counting from the valence-band top, the study from r²SCAN+rVV10's energies, in the same gap, has no level in the gap.", "At a charge of 0, it has 4 Se at 2.44 to 2.49 Å, where Cd had 4 Se at 2.60 to 2.63 Å.", "The remaining notes are on the crystal's structure and ground state.", "Another structure of this formula, one built by analogy in space group I-42d, lies 23 meV per atom below the crystal."], "on_the_method": {"known_error": "This sort of defect wasn't checked systematically, but donors' levels deeper than 0.1 eV were 0.3 eV from measured ones on average, and anion vacancies' 0.5 eV."}}, "run_times": {"this_property": ["Our DFT code, r²SCAN single point, 2 runs (4 atoms): 5 s (108 k-points) and 7 s (392 k-points) on 4 vCPUs (AMD EPYC).", "Our DFT code, r²SCAN single point with band energies, 2 runs (4 atoms, 108 k-points): 4 s (bands at 3 k-points) and 7 s (bands at 68 k-points) on 4 vCPUs (AMD EPYC).", "Our DFT code, HSE06 single point (4 atoms, 196 k-points): 29 s on 16 vCPUs (Intel Xeon).", "Our DFT code, r²SCAN single point with band energies (4 atoms, 196 k-points, bands at 4 k-points): 8 s on 4 vCPUs (Intel Xeon).", "Our DFT code, r²SCAN DFPT Γ-point phonons, permittivity and Born charges with their ground state (4 atoms, 256 k-points, 864-point k-mesh for the density and further k-points of its own for the field's response): 17 s on 16 vCPUs (AMD EPYC).", "pydefect, finite-size charge corrections, 14 runs: 2 to 3 s each on 4 vCPUs (AMD EPYC), summing to 32 s.", "Its runs, timed or not, include those on the perfect crystal, and the semilocal search for the defect's structures."]}}